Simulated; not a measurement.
{"formula": "Ba3ZnSb2O9", "space_group": "P6_3/mmc", "property": "relaxed structure and ground state", "method": {"name": "PBEsol", "program": "dft", "in_general": "The crystal is relaxed with density functional theory in a plane-wave PAW code, using PBEsol, a GGA functional, with spin. DFT starts from a learned potential's guess (PET-MAD or PET-OMat) where that lies near the starting structure, and from the starting structure too where the guess goes far. A few collinear magnetic orders are tried wherever a moment survives, and the relaxation keeps the starting symmetry unless such an order lowers it. All this is at 0 K, for perfectly ordered crystals, without zero-point energy, spin–orbit coupling, a Hubbard U or long-range dispersion forces."}, "values": {"volume_Å3_per_atom": 14.2, "density_g_per_cm3": 6.74, "formation_energy_eV_per_atom": -2.16, "band_gap_eV": 2.33, "least_direct_gap_eV": 2.33, "magnetic_order": "none"}, "structure": {"cell": {"a": 5.831, "c": 14.47}, "sites": [["Ba", "2b", 0, 0, 0.25], ["Ba", "4f", "1/3", "2/3", 0.0872], ["Zn", "2a", 0, 0, 0], ["Sb", "4f", "1/3", "2/3", 0.6516], ["O", "6h", 0.5163, 0.0326, 0.25], ["O", "12k", 0.168, 0.336, 0.5837]], "relaxed_in": "PBEsol", "starting_structure": "a measured one from the Crystallography Open Database", "before_relaxation": {"space_group": "P6_3/mmc", "cell": {"a": 5.854, "c": 14.45}, "sites": [["Ba", "2b", 0, 0, 0.25], ["Ba", "4f", "1/3", "2/3", 0.0898], ["Zn", "2a", 0, 0, 0], ["Sb", "4f", "1/3", "2/3", 0.6518], ["O", "6h", 0.5191, 0.0382, 0.25], ["O", "12k", 0.1693, 0.3386, 0.5843]]}}, "measured": ["Measured at an unlisted temperature: a = 5.854 Å and c = 14.450 Å (Lufaso et al., Chemistry of Materials, 2005; COD 4000605). The relaxed volume is 0.7% smaller. In the measured cell, the relaxed fractional coordinates put every atom within 0.04 Å of its measured place."], "notes_on_the_results": {"notes": ["Relaxed Ba₃ZnSb₂O₉: space group P6_3/mmc, 30 atoms in the primitive cell, 14.20 Å³ per atom, 6.74 g/cm³", "Neighbours: Ba1 has 12 O (6 at 2.92 and 6 at 2.94 Å) [BaO₁₂ anticuboctahedron]. Ba2 has 12 O (6 at 2.92, 3 at 2.98 and 3 at 2.99 Å) [BaO₁₂ cuboctahedron]. Zn has 6 O at 2.08 Å [ZnO₆ octahedron]. Sb has 6 O (3 at 1.94 and 3 at 2.08 Å) [SbO₆ octahedron, angles 78 to 97°]. O1 has 2 Sb at 2.08 Å (86° apart) and 4 Ba (2 at 2.92 and 2 at 2.99 Å). O2 has 1 Sb at 1.94 Å, 1 Zn at 2.08 Å (Sb–O–Zn 175°) and 4 Ba (2 at 2.92, 1 at 2.94 and 1 at 2.98 Å). The shortest Sb–Sb distance is 2.85 Å, Ba–Sb 3.46 Å and Ba–Zn 3.60 Å.", "Formation energy: −2.160 eV per atom, from bcc Ba (space group Im-3m), hcp Zn (space group P6_3/mmc), rhombohedral Sb (space group R-3m) and O₂ molecules.", "Magnetism: no moments survive from a start with parallel spins.", "Band gap (PBEsol): 2.33 eV, direct, at Γ."]}, "run_times": {"this_calculation": ["PBEsol single point, 2 runs (30 atoms): 26 s (147 k-points) and 27 s (32 k-points, spin-polarised) on 4 vCPUs (Intel Xeon).", "PBEsol relaxation (30 atoms, 32 k-points, 7 steps): 22 s on 4 vCPUs (Intel Xeon).", "PBEsol single point with band energies (30 atoms, 32 k-points, bands at 40 k-points): 8 s on 16 vCPUs (AMD EPYC).", "PBEsol single point with band energies (30 atoms, 32 k-points, bands at 3 k-points): 15 s on 4 vCPUs (Intel Xeon).", "Together these used 8.1 vCPU-minutes."]}}